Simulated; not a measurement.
{"formula": "Sc3MgNi4", "space_group": "R-3m", "property": "Bader charges", "method": {"name": "r²SCAN, with Bader's analysis of the density", "program": "our DFT code", "known_error": "In our tests on over 100 crystals, our DFT code's and VASP's mean charges of an element differed by 0.01 e in the median, and by about 0.3 e at most, in perchlorates, where our DFT code's match a calculation with all the electrons."}, "notes": ["Sites are numbered by element in the order of the structure's list, and are given only where an element's atoms differ by 0.05 e or more.", "A Bader charge is not an oxidation state: in a salt it's usually smaller, and in an alloy it also counts how the atoms share the space.", "Our own script averages the atoms' charges, and gives any maximum of the density on a bond between two like atoms of a non-metal or metalloid to those atoms.", "Electrons between the atoms, as in an electride, count as an atom's unless the density has a maximum there."], "structure": {"cell": {"a": 4.411, "c": 21.555}, "sites": [["Sc", "3a", 0, 0, 0], ["Sc", "6c", 0, 0, 0.2464], ["Mg", "3b", 0, 0, 0.5], ["Ni", "6c", 0, 0, 0.1225], ["Ni", "6c", 0, 0, 0.3734]], "relaxed_in": "r²SCAN", "starting_structure": "a calculated one from the Alexandria database"}, "values": {"mean_charges_e": {"Sc": 1.48, "Mg": 1.54, "Ni": -1.5}, "charges_of_unlike_sites_e": {"Ni1": -1.59, "Ni2": -1.4}, "mean_basin_volumes_Å3": {"Sc": 10.7, "Mg": 5.7, "Ni": 20.8}}, "ground_state": {"method": "r²SCAN", "program": "our DFT code", "energy_above_hull_meV_per_atom": 31, "magnetic_order": "none"}, "run_times": {"this_property": ["Our DFT code, r²SCAN single point with Bader charges (8 atoms, 864 k-points): 24 s on 4 vCPUs (AMD EPYC)."]}}